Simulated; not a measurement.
{"formula": "Hg2SnI2", "space_group": "Cmmm", "property": "Bader charges", "method": {"name": "r²SCAN+rVV10, with Bader's analysis of the density", "program": "our DFT code", "known_error": "In our tests on over 100 crystals, our DFT code's and VASP's mean charges of an element differed by 0.01 e in the median, and by about 0.3 e at most, in perchlorates, where our DFT code's match a calculation with all the electrons."}, "notes": ["A Bader charge is not an oxidation state: in a salt it's usually smaller, and in an alloy it also counts how the atoms share the space.", "Our own script averages the atoms' charges, and gives any maximum of the density on a bond between two like atoms of a non-metal or metalloid to those atoms.", "Electrons between the atoms, as in an electride, count as an atom's unless the density has a maximum there.", "The values leave out spin–orbit coupling."], "values": {"mean_charges_e": {"Hg": 0.05, "Sn": 0.88, "I": -0.49}, "mean_basin_volumes_Å3": {"Hg": 33.9, "Sn": 23.8, "I": 44.2}}, "structure": {"cell": {"a": 8.548, "b": 9.57, "c": 4.402}, "sites": [["Hg", "4g", 0.3358, 0, 0], ["Sn", "2a", 0, 0, 0], ["I", "4j", 0, 0.2312, 0.5]], "relaxed_in": "r²SCAN+rVV10", "starting_structure": "a calculated one from the Alexandria database"}, "ground_state": {"method": "r²SCAN+rVV10", "program": "our DFT code", "energy_above_hull_meV_per_atom": 62, "magnetic_order": "none"}, "run_times": {"this_property": ["Our DFT code, r²SCAN+rVV10 single point with Bader charges (5 atoms, 512 k-points): 23 s on 4 vCPUs (Intel Xeon)."]}}